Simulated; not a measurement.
{"formula": "YbPtIn", "space_group": "P-62m", "property": "electric field gradients and quadrupole couplings", "method": {"name": "r²SCAN", "program": "dft", "known_error": "These runs use's own PAW data, which differ from the ground state's."}, "notes": ["The gradients are for atoms at rest. Vzz is the tensor's principal value of largest size. A coupling is the size of eQVzz/h, for the isotope's tabulated quadrupole moment Q (Stone, IAEA, INDC(NDS)-0833, 2021). A site's number counts its element's sites in the structure's order.", "Spin–orbit coupling is left out, which can move the gradients at and beside Yb, Pt and In. In our tests it moved some heavy elements' by next to nothing, and Bi's in Bi₂Se₃ by over half.", "The remaining notes are on the crystal's structure and ground state.", "r²SCAN binds trivalent Yb too weakly, by about 0.6 eV for each Yb atom beyond its usual error, and divalent YbCl₂ by 0.4, in our tests against measurement. It also puts Yb's filled 4f levels too high, which narrows the gap of a compound of divalent Yb or closes it."], "caution": "Some of these results are doubtful; see the notes after them.", "structure": {"cell": {"a": 7.514, "c": 3.981}, "sites": [["Yb", "3f", 0.4061, 0, 0], ["Pt", "1a", 0, 0, 0], ["Pt", "2d", "1/3", "2/3", 0.5], ["In", "3g", 0.7412, 0, 0.5]], "relaxed_in": "r²SCAN", "starting_structure": "a calculated one from the Materials Project"}, "values": {"sites": {"Yb": {"Vzz_1e21_V_per_m2": null}, "Pt1": {"Vzz_1e21_V_per_m2": 8.04, "asymmetry": 0.0, "Vzz_axis": "along c"}, "Pt2": {"Vzz_1e21_V_per_m2": 30.2, "asymmetry": 0.0, "Vzz_axis": "along c"}, "In": {"Vzz_1e21_V_per_m2": -2.25, "asymmetry": 0.06, "isotope": "115In", "quadrupole_coupling_size_MHz": 42.0, "highest_NQR_line_MHz": 7.0}}}, "ground_state": {"method": "r²SCAN", "program": "dft", "energy_above_hull_meV_per_atom": 0, "magnetic_order": "none"}, "notes_on_the_results": {"notes": ["In 10²¹ V/m², Vzz comes out as −3.44 (asymmetry 0.84) at Yb. That isn't given as a value, since the f shell may be partly filled, and this calculation can't be relied on for which of its orbitals are filled.", "By Löwdin's projections in the DFT code, Pt1's d orbitals hold 9.05 electrons, and dxy + dx²−y² − (dxz + dyz)/2 − dz² is +0.05, with z along the axis of Vzz; Pt2's d orbitals hold 9.09 electrons, and dxy + dx²−y² − (dxz + dyz)/2 − dz² is −0.04, with z along the axis of Vzz. These counts move charge from anions to cations, so they compare only between sites with like neighbours, and to about 0.03 electron. A positive imbalance makes Vzz more positive, but uneven p orbitals, which aren't counted, often outweigh it.", "The gradient at Pt1 and Pt2 is what is left of large parts that cancel.", "At In, a coarser mesh of k-points may change the gradient by up to a quarter, or by 0.04 × 10²¹ V/m² where it is small.", "We haven't compared a gradient at Pt1 and Pt2 with measurement, so the known error doesn't cover it.", "Where the asymmetry is near 1, Vzz's sign and axis say little.", "The remaining notes are on the crystal's structure and ground state.", "Spin–orbit coupling takes the ground state's density of states at the Fermi level from 0.88 to 1.66 per eV per atom. So large a change may come from a sharp peak, and is then unreliable."]}, "run_times": {"this_property": ["r²SCAN single point with electric field gradients (9 atoms, 2,541 k-points): 3.1 min on 4 vCPUs (Intel Xeon).", "r²SCAN single point with electric field gradients on a coarser k-mesh as a check (9 atoms, 1,296 k-points): 2.6 min on 4 vCPUs (Intel Xeon).", "r²SCAN single point (9 atoms, 588 k-points): 44 s on 4 vCPUs (AMD EPYC).", "Together these used 26 vCPU-minutes."]}}